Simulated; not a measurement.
{"formula": "RhSiTe3", "space_group": "R-3", "property": "phonon spectrum", "method": {"name": "harmonic phonons by finite displacements in r²SCAN+rVV10", "program": "The DFT code for the forces and phonopy 4.13 for the interpolation, with our own scripts for the force constants and sums", "known_error": "In our tests of r²SCAN on insulators without moments, the highest optical frequency at Γ, without any longitudinal shift, was typically 1.3% from the measured one (91 crystals) and the entropy at 298 K 1.2% (62), with nine in ten within about 6 and 4%, but one soft polar mode was 30% too low."}, "notes": ["The force constants are from frozen waves at 4 distinct wavevectors, on a superlattice that is at least 13 Å across.", "The LO–TO splitting is from Born charges and ε∞ found by perturbation theory with r²SCAN.", "The sums over the modes are given whether or not the crystal survives to each temperature, and leave out anharmonicity and thermal expansion.", "An instability between the calculated wavevectors could be missed, as could a weak one to a uniform strain.", "The Debye temperature is that of a Debye spectrum with the same mean frequency, and can lie far from the usual one, which rests on the sound waves.", "Wavevectors q are in the reciprocal axes of the conventional cell.", "The values leave out spin–orbit coupling.", "The remaining notes are on the crystal's structure and ground state.", "Without spin–orbit coupling, a narrow gap in r²SCAN+rVV10 of a compound of Sb, Te, Hg or Tl can be too wide as well as too narrow.", "With spin–orbit coupling a gap in r²SCAN+rVV10 is usually too narrow, so it needn't be nearer the real one than the gap without."], "caution": "Some of these results are doubtful; see the notes after them.", "values": {"has_imaginary_modes": false, "highest_frequency_cm-1": 504, "optical_frequencies_at_gamma_cm-1": [87, 90, 101, 101, 105, 105, 107, 107, 122, 122, 134, 134, 139, 145, 150, 176, 195, 197, 197, 199, 199, 214, 356, 356, 362, 362, 503], "frequencies_at_zone_boundary_cm-1": {"q = (0, 0, 3/2)": [19, 19, 34, 81, 85, 99, 99, 102, 102, 107, 107, 123, 123, 134, 136, 136, 147, 152, 176, 195, 196, 196, 199, 199, 214, 355, 355, 362, 362, 504], "q = (0, 1/2, 1)": [44, 54, 74, 75, 82, 85, 87, 92, 104, 109, 111, 116, 126, 127, 135, 136, 140, 155, 185, 188, 196, 197, 199, 201, 215, 357, 358, 361, 362, 502], "q = (1/2, 0, 1/2)": [46, 51, 75, 76, 79, 81, 89, 93, 106, 112, 114, 118, 125, 127, 132, 136, 140, 155, 184, 187, 196, 197, 200, 200, 215, 357, 358, 361, 365, 501]}, "dispersion_cm-1": {"(ζ, 0, 0)": {"ζ = 0": [0, 0, 0, 87, 90, 101, 101, 105, 107, 107, 107, 122, 122, 134, 134, 139, 145, 150, 176, 195, 197, 197, 199, 199, 214, 356, 356, 362, 364, 503], "ζ = 3/4*": [26, 41, 57, 72, 82, 96, 101, 102, 106, 109, 110, 117, 118, 130, 132, 135, 146, 153, 185, 192, 193, 197, 200, 201, 214, 356, 359, 360, 362, 503], "ζ = 3/2": [44, 54, 74, 75, 82, 85, 87, 92, 104, 109, 111, 116, 126, 127, 135, 136, 140, 155, 185, 188, 196, 197, 199, 201, 215, 357, 358, 361, 362, 502]}, "(ζ, ζ, 0)": {"ζ = 0": [0, 0, 0, 87, 90, 101, 101, 105, 107, 107, 107, 122, 122, 134, 134, 139, 145, 150, 176, 195, 197, 197, 199, 199, 214, 356, 356, 362, 364, 503], "ζ = 1/3*": [54, 57, 66, 71, 74, 75, 98, 100, 104, 106, 108, 122, 122, 132, 136, 141, 142, 148, 186, 188, 189, 196, 201, 201, 218, 359, 359, 360, 362, 502], "ζ = 1/2": [44, 54, 74, 75, 82, 85, 87, 92, 104, 109, 111, 116, 126, 127, 135, 136, 140, 155, 185, 188, 196, 197, 199, 201, 215, 357, 358, 361, 362, 502]}, "(0, 0, ζ)": {"ζ = 0": [0, 0, 0, 87, 90, 101, 101, 105, 105, 107, 107, 122, 122, 134, 134, 139, 145, 150, 176, 195, 197, 197, 199, 199, 214, 356, 356, 362, 362, 503], "ζ = 3/4*": [13, 13, 23, 84, 88, 100, 100, 103, 103, 107, 107, 122, 122, 135, 135, 136, 145, 151, 176, 195, 196, 196, 199, 199, 214, 356, 356, 362, 362, 504], "ζ = 3/2": [19, 19, 34, 81, 85, 99, 99, 102, 102, 107, 107, 123, 123, 134, 136, 136, 147, 152, 176, 195, 196, 196, 199, 199, 214, 355, 355, 362, 362, 504]}}, "density_of_states": {"bin_width_cm-1": 40, "percent_of_modes": [3, 11, 26, 20, 16, 8, 0, 0, 7, 7, 0, 0, 3]}, "mean_frequency_cm-1": 172, "mean_frequency_by_element_cm-1": {"Rh": 171, "Si": 330, "Te": 120}, "debye_temperature_of_the_mean_frequency_K": 330, "widest_gap_cm-1": 137, "branch_groups": [{"branches": 18, "range_cm-1": [0, 155], "kinetic_energy_percent": {"Te": 88}}, {"branches": 6, "range_cm-1": [176, 201], "kinetic_energy_percent": {"Rh": 73, "Te": 23}}, {"branches": 1, "range_cm-1": [214, 218], "kinetic_energy_percent": {"Si": 36, "Rh": 35, "Te": 29}}, {"branches": 4, "range_cm-1": [355, 365], "kinetic_energy_percent": {"Si": 89, "Te": 11}}, {"branches": 1, "range_cm-1": [501, 504], "kinetic_energy_percent": {"Si": 99}}], "zero_point_energy_meV_per_atom": 32.0, "vibrational_free_energy_meV_per_atom": {"50 K": 31, "100 K": 27, "200 K": 6, "298 K": -26, "600 K": -165, "1000 K": -409}, "vibrational_entropy_J_per_K_mol_atoms": {"50 K": 4.6, "100 K": 13.2, "200 K": 26.3, "298 K": 35.3, "600 K": 52.0, "1000 K": 64.6}, "isochoric_heat_capacity_J_per_K_mol_atoms": {"50 K": 8.4, "100 K": 16.0, "200 K": 21.5, "298 K": 23.2, "600 K": 24.5, "1000 K": 24.8}, "isochoric_specific_heat_at_298_K_J_per_g_K": 0.225, "mean_on_site_force_constant_N_per_m": {"Rh": 194, "Si": 205, "Te": 131}, "rms_displacement_along_one_axis_at_298_K_Å": null, "rms_displacement_along_one_axis_at_0_K_Å": {"Rh": 0.036, "Si": 0.051, "Te": 0.038}, "rms_displacement_by_axis_at_298_K_Å": null}, "structure": {"cell": {"a": 6.754, "c": 20.093}, "sites": [["Rh", "6c", 0, 0, 0.1654], ["Si", "6c", 0, 0, 0.4435], ["Te", "18f", 0.0039, 0.3718, 0.4196]], "relaxed_in": "r²SCAN+rVV10", "starting_structure": "a calculated one from the Alexandria database"}, "ground_state": {"method": "r²SCAN+rVV10", "program": "dft", "energy_above_hull_meV_per_atom": 31, "magnetic_order": "none"}, "notes_on_the_results": {"notes": ["The optical frequencies at Γ are without the shift of the longitudinal modes, which takes none above the highest.", "The zone's boundary is listed only where a wave doubles the cell. The softest mode there has 74% of its kinetic energy on Te and 21% on Rh, and moves the atoms mostly perpendicular to c.", "In the interpolation, a few waves near zero frequency give 11% of the atoms' mass-weighted mean square displacement when warm. So the displacements at 298 K are unsettled and may be far off, and those at 0 K and the sums at 50 to 200 K are less sure than the rest.", "The dispersion's lines are in the reciprocal axes of the conventional cell, and run from Γ up to the wave that doubles the primitive cell. A point with * is interpolated, which is least sure for the lowest branches, and can make a real mode imaginary. At ζ = 0 the longitudinal modes have their shift for that direction. Here the interpolation may well make the lowest modes too soft."]}, "run_times": {"this_property": ["r²SCAN+rVV10 single point (10 atoms, 200 k-points): 23 s on 4 vCPUs (Intel Xeon).", "r²SCAN+rVV10 single point, 47 runs: from 17 s (10 atoms, 200 k-points) to 2.0 min (20 atoms, 100 k-points) on 16 vCPUs, summing to 39 min.", "r²SCAN DFPT permittivity and Born charges with their ground state (10 atoms, 98 k-points, further k-points of its own for the field's response): 52 s on 16 vCPUs (Intel Xeon).", "phonopy, phonon spectrum and thermal properties from given force constants (10 atoms): 2 s on 4 vCPUs (AMD EPYC).", "phonopy, phonon density of states from given force constants (10 atoms): 3 s on 4 vCPUs (AMD EPYC).", "phonopy, phonon dispersion from given force constants (10 atoms): 1 s on 4 vCPUs (AMD EPYC).", "Together these used 11 vCPU-hours."]}}